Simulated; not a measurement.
{"formula": "AgNb3O8", "space_group": "Ibam", "property": "point defect", "of": {"defect": "Nb on Ag's site"}, "method": {"name": "DD-RSH-CAM supercell at one k-point, with the atoms held where r²SCAN left them after a search in PBEsol, and corrected for its size", "program": "VASP 6.6.1, with our DFT code for the band gap and the permittivities, and pydefect 0.10.1 for the correction", "known_error": "This sort of defect wasn't checked systematically, but donors' levels deeper than 0.1 eV were 0.4 eV from measured ones on average, and anion vacancies' 0.2 eV."}, "notes": ["Charges from +4 to +2 were calculated, in a supercell of 96 atoms whose images lie 10.2 Å apart. There, at one k-point, VASP relaxed eight defect structures with PBEsol, and then, with r²SCAN, the best at each charge that the defect held. A relaxation stops, often at its first step in the second functional, once it is predicted to gain under 4 meV more in the first or 8 meV in the second, and that gain is counted. One that runs out of steps may have up to 50 meV left. The size correction (after Kumagai and Oba) uses a static permittivity of 24 to 75 by axis.", "Where Nb has a partly filled d or f shell, its levels are less sure, since its structures and spins are r²SCAN's, and a hybrid too can misplace such a shell.", "The remaining notes are on the crystal's structure and ground state.", "The measured crystal that matches it was made under high pressure, and may be only metastable at normal pressure.", "A real form can lie above another if it is made at high pressure or temperature. DFT can also misrank two forms, as r²SCAN puts rutile above anatase, and hcp Co above bcc.", "r²SCAN puts Cu's and Ag's filled d levels too high, so such a compound's gap is typically 0.8 to 1.5 eV too narrow, and can close."], "caution": "Some of these results are doubtful; see the notes after them.", "values": {"host_band_gap_eV": 3.77, "stable_charges": null, "transition_levels": [{"charges": "+4/+3", "above_valence_band_eV": 2.66, "below_conduction_band_eV": 1.11}, {"charges": "+3/+2", "above_valence_band_eV": null, "below_conduction_band_eV": null}, {"charges": "+2/+1", "above_valence_band_eV": null, "below_conduction_band_eV": null}, {"charges": "+1/0", "above_valence_band_eV": null, "below_conduction_band_eV": null}]}, "structure": {"cell": {"a": 7.399, "b": 10.355, "c": 7.049}, "sites": [["Ag", "4a", 0, 0, 0.25], ["Nb", "4b", 0.5, 0, 0.25], ["Nb", "8j", 0.245, 0.2338, 0], ["O", "8j", 0.0125, 0.1682, 0], ["O", "8j", 0.1094, 0.5746, 0], ["O", "16k", 0.1925, 0.3581, 0.1994]], "relaxed_in": "r²SCAN", "starting_structure": "a measured one from the Crystallography Open Database"}, "ground_state": {"method": "r²SCAN", "program": "our DFT code", "energy_above_hull_meV_per_atom": 9, "magnetic_order": "none"}, "notes_on_the_results": {"notes": ["VASP then ran DD-RSH-CAM on two of the defect's structures and on the perfect cell, with the atoms held. Those are the states that were stable in r²SCAN or might become so, and the hybrid hasn't tested any other charge. The valence-band top is the perfect cell's highest level, moved by r²SCAN's step from its k-point to the true top, and the gap of 3.8 eV is DD-RSH-CAM's by our DFT code. DD-RSH-CAM's share of exact exchange falls from 100% at short range to 15% at long range, which is the inverse of the crystal's electronic permittivity, and is half way between at 0.3 Å. Where a band edge is made of d levels whose shell isn't full, DD-RSH-CAM's gap can be far too wide: by 1 to 3 eV in the monoxides from MnO to NiO (Liu et al., 2020, J. Phys.: Condens. Matter 32, 015502). In our tests it is 0.7 eV too wide in TiO₂, whose shell is empty, and in LiCoO₂, whose cobalt has no moment, it is 6.5 eV where HSE06 gives 4.2.", "As the Fermi level rises through the gap, the defect's charge seems to go from +4 to +3, then +2, then +1, then 0. (+4/+3) lies 2.66 eV above the valence-band top and 1.11 eV below the conduction-band bottom. (+3/+2) isn't settled: at a charge of +2, a further electron may well be held like the one before it, but this method can't show by how much. (+2/+1) isn't settled: at a charge of +2, a further electron may well be held like the one before it, but this method can't show by how much. (+1/0) isn't settled: at a charge of +1, a further electron may well be held like the one before it, but this method can't show by how much. It isn't known whether the defect can turn negative.", "Counting from the valence-band top, the study from r²SCAN's energies, in HSE06's gap of 3.0 eV, has (+4/+3) at 2.36 eV; (+3/+2) not settled; (+2/+1) not settled; (+1/0) not settled. That puts (+4/+3) 0.68 eV below HSE06's conduction-band bottom. Not all of that study's levels are settled.", "At a charge of +4, it has 6 O at 2.01 to 2.13 Å, where Ag had 8 O at 2.48 to 2.73 Å, and lies 0.5 Å off the site. At a charge of +3, with one unpaired electron and 88% of the atoms' spin on one Nb, it has 6 O at 2.11 to 2.13 Å, where Ag had 8 O at 2.48 to 2.73 Å, and lies 0.4 Å off the site.", "At a charge of +4, DD-RSH-CAM leaves a force of 0.9 eV/Å, net of any in the perfect cell, on an atom, so that state might gain up to some tenths of an eV by relaxing. The study in r²SCAN traps an electron 0.68 eV from the conduction-band bottom, at a charge of +3. Methods can differ by half an eV or more on such a carrier, even on one structure.", "Places off the site weren't searched at a charge of +4, and so small an ion may lie lower at one. Only the nearest neighbours are listed, so longer bonds may be left out.", "The remaining notes are on the crystal's structure and ground state.", "The crystal lies 9 meV per atom above another structure of this formula, one built by analogy with a form of AgTa₃O₈, in space group P2_1/c."]}, "run_times": {"this_property": ["Our DFT code, r²SCAN DFPT permittivity and Born charges with their ground state (24 atoms, 72 k-points, 192-point k-mesh for the field's response in a reduced basis): 5.2 min on 16 vCPUs (Intel Xeon).", "Our DFT code, RPA@r²SCAN dielectric matrix at one q-point with its ground state (24 atoms, 4 k-points, 1,127 empty bands, 150 eV screening cutoff): 1.9 min on 16 vCPUs (Intel Xeon).", "Our DFT code, DD-RSH-CAM single point (24 atoms, 45 k-points): 74 s on 16 vCPUs (AMD EPYC).", "Our DFT code, DD-RSH-CAM's screened stand-in single point with band energies (24 atoms, 45 k-points, bands at 2 k-points): 89 s on 16 vCPUs (AMD EPYC).", "Our DFT code, r²SCAN single point (24 atoms, 45 k-points): 9 s on 4 vCPUs (Intel Xeon).", "Our DFT code, HSE06 single point with band energies (24 atoms, 45 k-points, bands at 2 k-points): 2.2 min on 16 vCPUs (Intel Xeon).", "Our DFT code, r²SCAN single point with band energies (24 atoms, 4×4×4 k-mesh, bands at 4 k-points): 19 s on 4 vCPUs (Intel Xeon).", "Our DFT code, r²SCAN DFPT Γ-point phonons, permittivity and Born charges with their ground state (24 atoms, 72 k-points, 192-point k-mesh for the field's response in a reduced basis): 39 min on 16 vCPUs (Intel Xeon).", "pydefect, finite-size charge corrections, 19 runs: 2 to 14 s each on 4 vCPUs (AMD EPYC), summing to 82 s.", "Its runs, timed or not, include those on the perfect crystal, and the semilocal search for the defect's structures."]}}